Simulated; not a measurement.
{"formula": "V5Al8", "space_group": "Cm", "property": "orbital make-up of the electronic states", "method": {"name": "r²SCAN, with Löwdin's projections of the states", "program": "our DFT code", "known_error": "In our tests on 61 crystals, our DFT code and VASP agreed within 0.05 eV on a centre and 1 point on a share nine times in ten, but another choice of orbitals often changes a share by 10 to 60% of itself, and typically moves a centre by 0.1 eV, or by 0.3 for an early metal's d and 0.7 for a metal's p."}, "notes": ["Our DFT code projects the states on free atoms' orbitals, made orthogonal by Löwdin's method, and our own script averages over energy, so counts and shares are approximate.", "A shell's centre is the mean energy of the middle 80% of its filled states, over all its element's atoms, and its marks are the means around their 10% and 90% points. Its count includes its share of the bonds, so a formally empty shell has one too.", "Energies are from the Fermi level, and states are counted down to −17 eV. A shell may have gaps between its marks, so its centre is a mean and needn't be a level. Weight in a distant band can pull a mark far out, and the centre too.", "Densities of states are of both spins, and are converged to about 5%, except beside narrow peaks and in dips. Those at the Fermi level are averaged over about 0.1 eV, so beside a steep edge they take in its tail.", "The rest of the states lies in shells that aren't named, such as most elements' outer s, or in no orbital, as between the atoms. Most metals' empty p shells aren't projected on, so their neighbours' counts and shares take in part of that weight."], "caution": "The crystal's structure or ground state is in some doubt; see the notes after the results.", "values": {"filled_shells": {"V 3d": {"electrons_per_atom": 4.0, "centre_eV": -1.7, "lower_mark_eV": -3.7, "upper_mark_eV": -0.5}, "Al 3p": {"electrons_per_atom": 2.2, "centre_eV": -3.76, "lower_mark_eV": -7.8, "upper_mark_eV": -1.0}}, "states_at_the_fermi_level_per_eV_per_atom": 0.42, "mean_states_per_eV_per_atom_in_ranges_from_the_fermi_level": {"−1.5 to 0 eV": 0.69, "−0.3 to 0 eV": 0.44, "0 to 0.3 eV": 0.46, "0 to 1.5 eV": 0.71}, "shares_at_the_fermi_level_percent": {"V 3d": 70, "Al 3p": 21, "the rest": 10}, "states_at_the_fermi_level_per_eV_per_atom_of_its_element": {"V 3d": 0.75, "Al 3p": 0.14}}, "structure": {"cell": {"a": 9.098, "b": 13.03, "c": 7.912, "beta": 124.42}, "sites": [["V", "2a", 0, 0, 0], ["V", "2a", 0.0078, 0, 0.4713], ["V", "2a", 0.2105, 0, 0.8741], ["V", "2a", 0.6622, 0, 0.3337], ["V", "4b", 0.1741, 0.1656, 0.6732], ["V", "4b", 0.3273, 0.3281, 0.3135], ["V", "4b", 0.3989, 0.4009, 0.6712], ["Al", "2a", 0.3479, 0, 0.2683], ["Al", "2a", 0.3557, 0, 0.6666], ["Al", "2a", 0.6469, 0, 0.6673], ["Al", "2a", 0.7545, 0, 0.0783], ["Al", "4b", 0.0679, 0.3225, 0.4035], ["Al", "4b", 0.1273, 0.133, 0.3139], ["Al", "4b", 0.1766, 0.1768, 0.0204], ["Al", "4b", 0.3196, 0.3254, 0.9308], ["Al", "4b", 0.447, 0.2042, 0.6538], ["Al", "4b", 0.4885, 0.1306, 0.0179]], "relaxed_in": "r²SCAN", "starting_structure": "a calculated one from the Alexandria database"}, "ground_state": {"method": "r²SCAN", "program": "our DFT code", "energy_above_hull_meV_per_atom": 96, "magnetic_order": "ferrimagnetic", "kind_of_order_is_decided_in_this_method": false}, "notes_on_the_results": {"notes": ["Within 1.5 eV of the Fermi level the density of states, per eV and atom and averaged over about 0.1 eV, is highest (0.88) at −1.15 eV. Within 1.5 eV of the Fermi level it is lowest (0.40) at +0.10 eV.", "The remaining notes are on the crystal's structure and ground state.", "Another structure of this formula, one from the Materials Project in space group Fmm2, lies 52 meV per atom below the crystal.", "The magnetic order is undecided, since the lowest states are too close to rank with confidence. DFT often gives a metal weak moments that the real one lacks, so this one's may not be real."]}, "run_times": {"this_property": ["Our DFT code, r²SCAN single point with density of states (26 atoms, 6×6×6 k-mesh, 10×10×10 k-mesh for the density of states, spin-polarised): 9.9 min on 16 vCPUs (Intel Xeon)."]}}